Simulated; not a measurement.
{"formula": "Cs3TlNp2O9", "space_group": "P-3m1", "property": "spin–orbit splittings at the band edges", "method": {"name": "r²SCAN with spin–orbit coupling", "program": "dft", "known_error": "In our tests on 11 semiconductors with no atom heavier than tellurium, r²SCAN's split-off energies were typically 5% under the measured ones (in Carrier and Wei, arXiv:cond-mat/0403409), while its gaps are usually too narrow, and its spin splittings have had only one test against measurement (Sakano et al., arXiv:1205.3005)."}, "notes": ["The bands, and so the gap, were made self-consistent with spin–orbit coupling, with no atom moved.", "The crystal has an inversion, which with time reversal keeps every level twofold, so no band's spins are split.", "The remaining notes are on the crystal's structure and ground state.", "The ground state's two gaps alone don't show whether spin–orbit coupling has inverted the bands.", "Where empty 5f levels set the gap, that in r²SCAN can be far narrower than a hybrid functional's, and we haven't tested it against measurement.", "With spin–orbit coupling a gap in r²SCAN is usually too narrow, unless the bands are inverted, so it needn't be nearer the real one than the gap without."], "values": {"r²SCAN_gap_without_the_coupling_eV": 0.75, "r²SCAN_gap_with_the_coupling_eV": 0.48, "valence_top_at": "A", "conduction_bottom_at": "A", "valence_spin_splitting_meV": 0, "valence_spin_splitting_coefficient_α_eV_Å": 0, "conduction_spin_splitting_meV": 0, "conduction_spin_splitting_coefficient_α_eV_Å": 0}, "structure": {"cell": {"a": 6.378, "c": 7.997}, "sites": [["Cs", "1a", 0, 0, 0], ["Cs", "2d", "1/3", "2/3", 0.3519], ["Tl", "1b", 0, 0, 0.5], ["Np", "2d", "1/3", "2/3", 0.8569], ["O", "3e", 0.5, 0, 0], ["O", "6i", 0.192, 0.808, 0.7163]], "relaxed_in": "r²SCAN", "starting_structure": "a calculated one from the Alexandria database"}, "ground_state": {"method": "r²SCAN", "program": "dft", "energy_above_hull_meV_per_atom": 119, "magnetic_order": "none"}, "notes_on_the_results": {"notes": ["Without the coupling, neither edge is a threefold level that lies clear of the other bands, so no split-off energy is given."]}, "run_times": {"this_property": ["r²SCAN+SOC single point with band energies (15 atoms, 72 k-points, with a search for the band edges over many further k-points): 2.6 min on 16 vCPUs (Intel Xeon)."]}}